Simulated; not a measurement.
{"property": "core-level binding energies and their shifts (XPS)", "surface": "TiN(111), with a full layer of O in the places of the next N, and H on one O in three", "species": "HfF4 (hafnium tetrafluoride), adsorbed whole. Its Hf is bonded to 1 O of the surface. It accepts 3 hydrogen bonds.", "structure_from": "r²SCAN+rVV10 in our DFT code relaxed it, after a search with a learned potential. It's the lowest structure found in which the adsorbate stays whole, and its reactions, which may lead lower, weren't searched for. In that functional it lies at -1.88 eV from the clean slab and the free adsorbate.", "series": ["Core levels after adsorption of compounds of Hf on TiN(111), with a full layer of O in the places of the next N, and H on one O in three, changing the ligands", "Core levels after adsorption of the compounds MF4 on TiN(111), with a full layer of O in the places of the next N, and H on one O in three, changing the central atom M", "Core levels after adsorption of HfF4 on the metals, nitrides and oxides that meet in selective deposition, changing the surface", "Core levels after adsorption of HfF4 on TiN(111), changing how the surface is ended"], "slab": "The slab was cut from the bulk crystal, with 7 atomic layers, of which 4 are Ti. The lowest 3 are held at the bulk's places. A held layer of O covers its back. Here its cell has 48 Ti, 36 N, 24 O, 4 H, Hf and 4 F in all, on 0.93 nm², which makes 1.08 of the added species per nm². The full, ordered layer is an idealised ending.", "definition": "A binding energy is the energy that takes one electron out of that atom's core shell, with the other electrons relaxed and the nuclei held, as in the main line of an X-ray photoelectron spectrum (XPS). It counts from the Fermi level. For a shift from a gas, the clean face's work function is added. A shift is this line less the other, so that a positive one is a higher binding energy. Its initial-state part is the change in the depth of the shell's Kohn–Sham level without a hole, and its final-state part is the rest, which is negative where the hole is better screened. Satellites, multiplets and vibrations are left out.", "method": "Plane-wave PAW DFT in VASP 6.6.1, in r²SCAN, RPBE and PBEsol, all on that one structure, with a cutoff of 450 eV, real-space projectors, Gaussian smearing of 0.15 eV, a shifted 3×3 mesh, and the Coulomb kernel cut off across the vacuum. The PAW files are Ti_sv, N_GW, O, H, Hf_sv_GW and F. Each energy is the difference of two self-consistent total energies, with and without the hole (ΔSCF). The hole is spherical and has no spin, and the rest of the core is frozen. The runs have no spin. The electron goes to the Fermi level. Our own classical correction, for a charge and its mirror image with the calculated dipole, takes out the repulsion of the hole's periodic images. Charges are Bader's, from critic2, and count the hole's own. They're only a rough guide to a shift, since a hole makes its atom's basin swell, and the border between two atoms of one element moves easily. So a species' gain of Bader electrons overstates what the hole draws from the slab, most of all where its atom is bonded to the surface. A bond here is a distance within about 0.4 Å of the sum of two covalent radii.", "scale": "The calculation gives only differences, so each functional is made to match one measured line of each element, which no shift depends on: Hf 4f7/2 at 14.2 eV from the Fermi level in hafnium (as given by the X-Ray Data Booklet); F 1s at 694.31 eV in HF gas (as given by Beach, 1985); O 1s at 539.9 eV in H2O gas (as given by Ozaki et al., 2016); N 1s at 405.52 eV in NH3 gas (as given by Jana and Herbert, 2023); Ti 2p3/2 at 453.8 eV from the Fermi level in titanium (as given by the X-Ray Data Booklet).", "known_errors": "Our lab check was on faces of metals, clean and with atoms or small molecules. r²SCAN missed 19 measured shifts of the substrate's own top atoms by 0.07 eV on average, or 20% of their mean size (RPBE by 0.06 eV and PBEsol by 0.06 eV), and by 0.1 at most, and had the right sign in 15 of the 15 of 0.2 eV or more. It missed 34 binding energies by 0.20 eV on average, or 0.05% (RPBE by 0.26 eV and PBEsol by 0.27 eV), and by 0.7 at most. In a change of those from one species or surface to another it missed by 0.29 eV, or 23% of the changes' mean size. That met our own marks. It had no case like this one, with such a species on this sort of substrate, so these values' errors may be larger. A transition metal's own line in a compound is less sure: r²SCAN missed 6 measured shifts of Ti, Cr, Fe and Co between gases by 0.45 eV on average, or 18% (HSE06 by 0.30 eV). The scale of Hf and Ti is set in a metallic crystal, and carries over to other materials less well. On such scales r²SCAN's binding energies of gases were off from measurements by -0.1 to +0.1 eV for Sn, -1.2 to -0.3 eV for Ti, -1.1 to -0.3 eV for Cr, +0.3 to +0.4 eV for Fe and +0.2 to +0.9 eV for Co (at most 0.3%), and no other element was tested. A distance between such a line and another element's has that error too, and shifts between like compounds should be surer. On the molecules by which we chose the PAW files, r²SCAN's shifts differed on average from those of all-electron PySCF, whose whole core relaxes, by 0.04 eV for Hf (2%; 3 molecules; 0.25 eV in the final-state part alone), 0.03 eV for F (3%; 8 molecules; 0.01 eV in the final-state part alone), 0.03 eV for O (2%; 8 molecules; 0.05 eV in the final-state part alone), 0.04 eV for N (1%; 8 molecules; 0.02 eV in the final-state part alone) and 0.09 eV for Ti (3%; 3 molecules; 0.10 eV in the final-state part alone). In tests on Al, Cu or Ru, a line moved by 0.02 eV on average and 0.07 at most with the holes twice as far apart, at the same coverage (6 holes, in PBEsol); by 0.01 eV on average and 0.02 at most with a finer k-mesh (6 holes, in PBEsol); by 0.04 eV on average and 0.14 at most with a cutoff of 600 eV and exact projectors (6 holes, in r²SCAN). At the top of a tall species the holes' distance moved one by 0.11 eV. No thicker slab of a metal was tested. No shift of a surface species from a free molecule was checked against measurements, and such a one also has the error of the face's vacuum level. The lines are for this coverage, and include the field of the species in the other cells. In three PBEsol tests outside metals, a quarter of the coverage moved a line by 0.14 to 0.37 eV, or 14 to 27% of the species' change to the vacuum level. A line also depends on its structure: bonds 0.02 Å shorter moved one molecule's Hf 4f by 0.22 eV.", "substrate": {"about": "Its own lines are of a hole in a supercell of 128 atoms of the bulk crystal, at the slab's calculated lattice. The scales' crystals have lattices of their own, so even a pure metal's line can differ a little from the one that sets its scale.", "binding_energy_eV": {"Ti 2p3/2": {"r²SCAN": 454.73, "RPBE": 454.75, "PBEsol": 454.76}, "N 1s": {"r²SCAN": 397.22, "RPBE": 397.22, "PBEsol": 397.43}}, "clean_face's_work_function_eV": {"r²SCAN": 3.48, "RPBE": 3.35, "PBEsol": 3.56}, "work_function_with_the_species_in_r²SCAN_eV": 5.18}, "lines": [{"line": "Hf 4f7/2", "atom": "Hf1", "which_is": "Hf in HfF4, bonded to 4 F, and to O of the surface", "atoms_like_it_with_itself": 1, "bond_lengths_ang": {"F": [1.9, 1.93, 1.94, 1.94], "surface O": [2.22]}, "height_over_the_clean_face's_outermost_heavy_atom_ang": 2.3, "binding_energy_eV": {"r²SCAN": 17.58, "RPBE": 17.33, "PBEsol": 17.2}, "shifts": [{"from": "free HfF4's Hf bonded to 4 F", "eV": {"r²SCAN": -4.15, "RPBE": -4.12, "PBEsol": -4.09}, "initial-state_part_in_r²SCAN_eV": -1.26, "final-state_part_in_r²SCAN_eV": -2.89}], "in_r²SCAN": {"bader_charge_without_and_with_the_hole_e": [2.75, 2.72], "species'_gain_of_bader_electrons_with_the_hole": 0.8, "correction_for_the_hole's_images_already_included_eV": -0.04}}, {"line": "F 1s", "atom": "F2", "which_is": "F in HfF4, bonded to Hf", "atoms_like_it_with_itself": 1, "bond_lengths_ang": {"Hf": [1.9]}, "height_over_the_clean_face's_outermost_heavy_atom_ang": 4.2, "doubt": "With a hole in every cell the work function is under 2 eV, so the species probably draws too many electrons. In one such test, putting the holes twice as far apart cut those by 30%, and the line by 0.11 eV. The hole draws much of an electron from the slab, although it lies over 4 Å above the surface. That state may be weak in a spectrum, whose main line would then lie higher.", "binding_energy_eV": {"r²SCAN": 685.33, "RPBE": 685.27, "PBEsol": 685.28}, "shifts": [{"from": "free HfF4's F bonded to Hf", "eV": {"r²SCAN": -3.78, "RPBE": -3.8, "PBEsol": -3.78}, "initial-state_part_in_r²SCAN_eV": -2.25, "final-state_part_in_r²SCAN_eV": -1.53}], "in_r²SCAN": {"bader_charge_without_and_with_the_hole_e": [-0.68, 0.02], "species'_gain_of_bader_electrons_with_the_hole": 0.5, "correction_for_the_hole's_images_already_included_eV": -0.49}}, {"line": "F 1s", "atom": "F3", "which_is": "F in HfF4, bonded to Hf", "atoms_like_it_with_itself": 3, "bond_lengths_ang": {"Hf": [1.94]}, "hydrogen_bonds": ["accepted from O, 1.60 Å from the H"], "height_over_the_clean_face's_outermost_heavy_atom_ang": 2.2, "binding_energy_eV": {"r²SCAN": 686.09, "RPBE": 685.97, "PBEsol": 686.02}, "shifts": [{"from": "free HfF4's F bonded to Hf", "eV": {"r²SCAN": -3.03, "RPBE": -3.1, "PBEsol": -3.04}, "initial-state_part_in_r²SCAN_eV": -1.2, "final-state_part_in_r²SCAN_eV": -1.83}], "in_r²SCAN": {"bader_charge_without_and_with_the_hole_e": [-0.71, 0.02], "species'_gain_of_bader_electrons_with_the_hole": 0.33, "correction_for_the_hole's_images_already_included_eV": -0.18}}, {"line": "O 1s", "atom": "O4", "which_is": "surface O bonded to 3 Ti, and to Hf of the species", "atoms_like_it_with_itself": 1, "bond_lengths_ang": {"Ti": [2.09, 2.09, 2.1], "species Hf": [2.22]}, "height_over_the_clean_face's_outermost_heavy_atom_ang": 0.1, "binding_energy_eV": {"r²SCAN": 530.87, "RPBE": 530.71, "PBEsol": 530.94}, "in_r²SCAN": {"bader_charge_without_and_with_the_hole_e": [-1.35, -0.85], "correction_for_the_hole's_images_already_included_eV": -0.02}}], "agreement_of_the_functionals": {"shifts_whose_sign_they_agree_on": 3, "shifts_whose_sign_they_disagree_on": 0, "their_mean_span": "0.05 eV, or 1% of the shifts' mean size"}, "clean_face's_top_atoms'_binding_energies_in_r²SCAN_eV": ["O bonded to H and 3 Ti, 0.0 Å deep: 532.67", "O bonded to 3 Ti, 0.1 Å deep: 530.14"], "structure": {"about": "In Å, with z along the outward normal. The atoms with lines are numbered, and the rest of the species and the slab's nearest atoms follow.", "cell_ang": [[10.347, 0.0, 0.0], [-5.174, 8.961, 0.0], [0.0, 0.0, 24.0]], "atoms": ["Hf1 0.00 0.00 0.00", "F2 0.00 0.00 1.90", "F3 -1.68 0.96 -0.05", "O4 0.00 0.00 -2.22", "F 1.67 0.97 -0.05", "F 0.01 -1.93 -0.05", "H 2.47 1.43 -1.36", "H -2.48 1.42 -1.36", "H 0.00 -2.86 -1.36", "Ti -1.70 -0.05 -3.44", "Ti 0.90 -1.44 -3.43", "Ti 0.81 1.51 -3.43", "O 2.60 1.50 -2.33", "O -2.60 1.50 -2.33", "O 0.00 -3.00 -2.33", "N -0.86 -1.50 -4.60", "N -0.87 1.50 -4.60", "N 1.73 0.01 -4.60", "O -2.57 -1.49 -2.39", "O -0.01 2.98 -2.39", "O 2.58 -1.48 -2.39"]}, "run_times": ["the ground state of a slab in VASP, in PBEsol and then RPBE and then r²SCAN (117 atoms): 6,912 s on 16 vCPUs (AMD EPYC).", "a core hole of a slab in VASP, in PBEsol and then RPBE and then r²SCAN, 4 runs (117 atoms): 3,308 to 10,174 s each on 16 vCPUs (AMD EPYC, Intel Xeon)."]}